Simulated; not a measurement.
{"formula": "La2IrAu", "space_group": "P2_1/m", "property": "Mössbauer parameters", "of": {"nucleus": "197Au"}, "method": {"name": "r²SCAN", "program": "dft", "known_error": "Those of linear gold(I) were 11 to 38% too small, and those of square-planar gold(III) up to 1.9 mm/s off, most of all where the measured one is near zero."}, "notes": ["Spin–orbit coupling is left out, which can move the gradients at and beside Ir and Au. In our tests it moved some heavy elements' by next to nothing, and Bi's in Bi₂Se₃ by over half.", "The line was fitted to shifts from −1.47 to +2.45 mm/s, so one outside that range may be further off."], "values": {"sites": {"Au": {"isomer_shift_mm_per_s": null, "quadrupole_splitting_mm_per_s": 2.78, "Vzz_1e21_V_per_m2": 23.8, "asymmetry": 0.79, "Vzz_axis": "at 88° to its shortest bond (to Ir)"}}}, "structure": {"cell": {"a": 6.307, "b": 4.293, "c": 8.227, "beta": 110.56}, "sites": [["La", "2e", 0.2202, 0.25, 0.4485], ["La", "2e", 0.2281, 0.25, 0.9144], ["Ir", "2e", 0.7, 0.25, 0.2929], ["Au", "2e", 0.6732, 0.25, 0.7917]], "relaxed_in": "r²SCAN", "starting_structure": "a calculated one from the Open Quantum Materials Database"}, "ground_state": {"method": "r²SCAN", "program": "dft", "energy_above_hull_meV_per_atom": 21, "magnetic_order": "none"}, "notes_on_the_results": {"notes": ["The parameters are for atoms at rest. Velocities are for the γ ray of 77.3 keV. The splitting has the sign of eQVzz, for the ground level's tabulated quadrupole moment Q of +547 mb (Stone, IAEA, INDC(NDS)-0833, 2021).", "At Au the isomer shift comes out as +7.48 mm/s.", "By Löwdin's projections in the DFT code, Au's d orbitals hold 9.60 electrons, and dxy + dx²−y² − (dxz + dyz)/2 − dz² is 0.00, with z along the axis of Vzz. These counts move charge from anions to cations, so they compare only between sites with like neighbours, and to about 0.03 electron. A positive imbalance makes Vzz more positive, but uneven p orbitals, which aren't counted, often outweigh it.", "The isomer shift is against a source in Pt, from the density at the nucleus by a straight line that is fitted to the measured shifts of 12 sites. It misses those by nearly a fifth of their range, so the shift isn't given as a value.", "The remaining notes are on the crystal's structure and ground state.", "The crystal lies 21 meV per atom above another structure of this formula, one from our own calculations in space group C2/m."]}, "run_times": {"this_property": ["r²SCAN single point with electric field gradients (8 atoms, 1,820 k-points): 92 s on 16 vCPUs (Intel Xeon).", "r²SCAN single point with electric field gradients on a coarser k-mesh as a check (8 atoms, 880 k-points): 3.3 min on 4 vCPUs (Intel Xeon).", "r²SCAN single point (8 atoms, 420 k-points): 15 s on 16 vCPUs (AMD EPYC).", "Together these used 42 vCPU-minutes."]}}